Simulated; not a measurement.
{"formula": "WMnRhIr", "space_group": "Pmmm", "property": "Mössbauer parameters", "of": {"nucleus": "193Ir"}, "method": {"name": "r²SCAN", "program": "dft", "known_error": "These runs use the DFT code's usual PAW data, as the ground state did."}, "notes": ["The hyperfine field rests on the calculated magnetic order, leaves out its orbital and dipolar parts, which can be as large, and isn't given as a value. It has hardly been tested at this nucleus, and may be several times off.", "Spin–orbit coupling is left out, which can move the gradients at and beside W and Ir. In our tests it moved some heavy elements' by next to nothing, and Bi's in Bi₂Se₃ by over half.", "The gradients are those of the magnetic state, whose order, uneven filling of the orbitals or slight distortion can give a site a gradient or an asymmetry that the structure's symmetry forbids.", "The remaining notes are on the crystal's structure and ground state.", "r²SCAN can give a metal moments that are too large, or that the real one lacks, and can choose the wrong order."], "values": {"sites": {"Ir": {"isomer_shift_mm_per_s": 1.07, "quadrupole_splitting_mm_per_s": 0.84, "Vzz_1e21_V_per_m2": 5.05, "asymmetry": 0.7, "Vzz_axis": "along a", "contact_hyperfine_field_T": null}}}, "structure": {"cell": {"a": 3.76, "b": 3.858, "c": 3.868}, "sites": [["W", "1a", 0, 0, 0], ["Mn", "1g", 0, 0.5, 0.5], ["Rh", "1d", 0.5, 0, 0.5], ["Ir", "1f", 0.5, 0.5, 0]], "relaxed_in": "r²SCAN", "starting_structure": "a calculated one from the Alexandria database"}, "ground_state": {"method": "r²SCAN", "program": "dft", "energy_above_hull_meV_per_atom": 138, "magnetic_order": "ferrimagnetic"}, "notes_on_the_results": {"notes": ["The parameters are for atoms at rest. Velocities are for the γ ray of 73 keV. The splitting has the sign of eQVzz, for the ground level's tabulated quadrupole moment Q of +751 mb (Stone, IAEA, INDC(NDS)-0833, 2021).", "At Ir the calculation gives a contact hyperfine field of −65.0 T, counted as positive along the crystal's net spin moment.", "By Löwdin's projections in the DFT code, Ir's d orbitals hold 7.95 electrons, and dxy + dx²−y² − (dxz + dyz)/2 − dz² is +0.01, with z along the axis of Vzz. These counts move charge from anions to cations, so they compare only between sites with like neighbours, and to about 0.03 electron. A positive imbalance makes Vzz more positive, but uneven p orbitals, which aren't counted, often outweigh it.", "The isomer shift is against Ir metal, from the density at the nucleus by a straight line that is fitted to the measured shifts of 7 sites. So few sites make the known error itself unsure, and five of them are complex ions, which we calculated in salts of our own choice."]}, "run_times": {"this_property": ["r²SCAN single point with electric field gradients (4 atoms, 17,640 k-points, spin-polarised): 3.4 min on 16 vCPUs (Intel Xeon).", "r²SCAN single point with electric field gradients on a coarser k-mesh as a check (4 atoms, 6,750 k-points, spin-polarised): 72 s on 16 vCPUs (Intel Xeon).", "r²SCAN single point (4 atoms, 3,744 k-points, spin-polarised): 35 s on 16 vCPUs (AMD EPYC).", "Together these used 83 vCPU-minutes."]}}